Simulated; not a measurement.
{"formula": "Li6Sr3Pb5", "space_group": "Immm", "property": "electric field gradients and quadrupole couplings", "method": {"name": "r²SCAN", "program": "dft", "known_error": "In our tests on 74 crystals, 83 quadrupole couplings of various elements lay typically 10% from the measured ones, and within 25% four times in five, though small ones can be far off."}, "notes": ["The gradients are for atoms at rest. Vzz is the tensor's principal value of largest size. A coupling is the size of eQVzz/h, for the isotope's tabulated quadrupole moment Q (Stone, IAEA, INDC(NDS)-0833, 2021). A site's number counts its element's sites in the structure's order.", "Spin–orbit coupling is left out, which can move the gradients at and beside Pb. In our tests it moved some heavy elements' by next to nothing, and Bi's in Bi₂Se₃ by over half.", "We haven't compared a gradient at Pb1 and Pb2 with measurement, so the known error doesn't cover it."], "structure": {"cell": {"a": 4.957, "b": 10.052, "c": 14.591}, "sites": [["Li", "4g", 0, 0.3295, 0], ["Li", "8l", 0, 0.2109, 0.3606], ["Sr", "2b", 0, 0.5, 0.5], ["Sr", "4j", 0.5, 0, 0.2921], ["Pb", "2c", 0.5, 0.5, 0], ["Pb", "8l", 0, 0.1479, 0.1519]], "relaxed_in": "r²SCAN", "starting_structure": "a calculated one from the Alexandria database"}, "values": {"sites": {"Li1": {"Vzz_1e21_V_per_m2": 0.09, "asymmetry": 0.29, "Vzz_axis": "along c", "isotope": "7Li", "quadrupole_coupling_size_MHz": 0.091, "highest_NQR_line_MHz": 0.046}, "Li2": {"Vzz_1e21_V_per_m2": -0.09, "asymmetry": 0.74, "Vzz_axis": "towards a neighbouring Pb", "isotope": "7Li", "quadrupole_coupling_size_MHz": 0.082, "highest_NQR_line_MHz": 0.045}, "Sr1": {"Vzz_1e21_V_per_m2": 3.3, "asymmetry": 0.09, "isotope": "87Sr", "quadrupole_coupling_size_MHz": 24.3, "highest_NQR_line_MHz": 4.05}, "Sr2": {"Vzz_1e21_V_per_m2": 2.0, "asymmetry": 0.41, "isotope": "87Sr", "quadrupole_coupling_size_MHz": 14.7, "highest_NQR_line_MHz": 2.42}, "Pb1": {"Vzz_1e21_V_per_m2": 9.1, "asymmetry": 0.38}, "Pb2": {"Vzz_1e21_V_per_m2": -22.9, "asymmetry": 0.54}}}, "ground_state": {"method": "r²SCAN", "program": "dft", "energy_above_hull_meV_per_atom": 26, "magnetic_order": "none"}, "notes_on_the_results": {"notes": ["At Sr1, Sr2, Pb1 and Pb2, a coarser mesh of k-points may change the gradient by up to a quarter, or by 0.04 × 10²¹ V/m² where it is small.", "The remaining notes are on the crystal's structure and ground state.", "Spin–orbit coupling takes the ground state's density of states at the Fermi level from 0.32 to 0.23 per eV per atom."]}, "run_times": {"this_property": ["r²SCAN single point with electric field gradients, 2 runs (14 atoms): 8 s (288 k-points) and 22 s (540 k-points) on 16 vCPUs."]}}